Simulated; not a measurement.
{"fragment": "CHCCHCHCHC", "formula": "C6H4", "face": "Pt(111)", "about": "Part of a network of reactions for the thermal atomic layer deposition of Pt on itself. The slab was cut from the crystal at rev-vdW-DF2's lattice (a = 3.954 Å), and is 6.8 Å thick, with its lowest 50% of atoms held. In rev-vdW-DF2's tests of this slab with Cl, CO and an adatom, a finer k-mesh than the energies' moved an energy of adsorption by up to 0.02 eV (1.5%), a wider cell (where the site was the same) by 0.03 eV (1.7%), and more held layers by 0.04 eV (2.7%), where the percentages are of those energies' mean size.", "method": "Plane-wave PAW DFT. rev-vdW-DF2 made the structures and vibrations, from starts that learned potentials proposed, and r²SCAN+rVV10, optB88-vdW and RPBE are single points on those structures. optB88-vdW is close kin to rev-vdW-DF2, so their agreement shows little, and RPBE has no dispersion, so it binds large fragments too weakly. A star marks what is adsorbed. Each fragment is alone in its cell on a clean face, where a film that grows is crowded and rough. Energies are electronic, with no zero-point energy unless they say so. The slab is Pt76, with its lowest 38 atoms held, in a cell of 1.29 nm² by 25 Å, with a dipole correction. Its k-mesh is 2×2 shifted for structures and 3×3 shifted for energies, which are extrapolated from a Gaussian smearing of 0.2 eV. Each energy had a search for lower electronic states. rev-vdW-DF2's also tested for a magnet, and the other methods have spin only where it found one. Free molecules and solids were relaxed in rev-vdW-DF2 too, in cells and meshes of their own, and each method has one cutoff for them and the slab. Atoms count as bonded within 1.22 times the sum of their covalent radii plus 0.1 Å, and hollows of different stacking aren't told apart. Wavenumbers are with the slab held still, so by the reduced mass the stretch of a bond to one of its atoms is too low, by up to about half where that atom is much the lighter.", "search": "The learned potential PET-MAD relaxed 112 starts, which were made by docking it at random sites. It then tried 96 changes to the lowest. Another learned potential relaxed 144 more starts. DFT relaxed 5 of the proposed structures.", "known_errors": ["Against 9 binding energies of H, O and small molecules on Ru, Rh and Ir, derived from measurements, the mean absolute error was 0.33 eV (29% of the mean size) in rev-vdW-DF2, 0.49 (43%) in r²SCAN+rVV10, 0.33 (29%) in optB88-vdW and 0.29 (25%) in RPBE. In rev-vdW-DF2, all of them were too strong. RPBE's error is mostly that of NH₃ and two alkanes, which it binds too weakly or not at all. In rev-vdW-DF2, 7 differences between them of over 0.2 eV (0.61 on average) were 25% off, and 100% had the right sign. So rev-vdW-DF2 missed our pass mark (0.2 eV and 25%, with differences under 50% off and 85% right in sign). Trends between faces are barely tested. No measured case had a halogen, a precursor or a large ligand, or was on Mo or a compound.", "A random 75 early fragments were searched again, about three times as hard and from another seed. In rev-vdW-DF2 that found a state over 0.1 eV lower (3% of a mean formation energy) in 6 of them, by at most 0.8 eV. The larger ones among them had had about 50 to 65 starts on PET-MAD, where later ones have 112."], "first_starts_that_became_something_else_on_PET-MAD": {"cyclo[CCHCCHCHCH]*": 3, "CHCCHCHCC* + H*": 1, "cyclo[C(CH)CCHCHCH]*": 1, "CHCCHCHCCH*": 1}, "formation_energy_eV": {"reaction": "6 CH4(g) → CHCCHCHCHC* + 10 H2(g)", "rev-vdW-DF2": 6.03, "r²SCAN+rVV10": 6.58, "optB88-vdW": 6.1, "RPBE": 7.96, "range": "1.93 eV, 29% of their mean size (0.55 eV without RPBE)", "signs": "agree"}, "in_rev-vdW-DF2": {"bonded": "C to 3 Pt; C to 1 Pt; C to 2 Pt", "bonds_to_the_slab_Å": {"C1–Pt(s)": [2.02, 2.02, 2.02], "C8–Pt(s)": [2.02], "C9–Pt(s)": [2.07, 2.07]}, "own_bonds_Å": {"C1–C2": 1.41, "C2–C4": 1.39, "C4–C6": 1.41, "C6–C8": 1.38, "C8–C9": 1.41}, "bader_charge_e": -0.18, "bader_charges_e": {"C1": -0.22, "C2": 0.01, "C4": 0.02, "C6": 0.02, "C8": -0.09, "C9": -0.13}, "work_function_eV": {"clean": 5.95, "with_it": 5.05}, "d_band_centre_of_the_bonded_atoms_when_clean_eV": -2.18, "largest_move_of_a_slab_atom_Å": 0.24, "wavenumbers_cm-1": "69 173 200 313 331 390 410 456 467 565 571 612 707 791 811 842 945 992 1072 1101 1179 1198 1292 1372 1458 1519 2998 3039 3058 3087", "poses_and_their_eV_above_it_on_the_structures_mesh": [["C to 3 Pt; C to 1 Pt; C to 2 Pt", 0.0], ["C to 3 Pt; C to 1 Pt; C to 2 Pt", 0.07], ["C to 3 Pt; C to 1 Pt (×3); C to 2 Pt (×2)", 0.16], ["C to 3 Pt; C to 1 Pt (×3); C to 2 Pt (×2)", 0.34], ["C to 3 Pt; C to 1 Pt; C to 2 Pt (×2)", 0.36]], "structure_Å": "C1 0.00 0.00 1.24; C2 0.07 0.16 2.65; H3 0.48 1.11 3.01; C4 -0.34 -0.79 3.57; H5 -0.23 -0.54 4.63; C6 -0.88 -2.05 3.25; H7 -1.16 -2.71 4.08; C8 -1.09 -2.54 1.98; C9 -1.64 -3.80 1.62; H10 -1.95 -4.52 2.39; Pt(s) 1.65 0.09 0.10; Pt(s) -0.69 -1.61 0.24; Pt(s) -1.06 1.27 0.10; Pt(s) -2.97 -3.33 0.11; Pt(s) -0.38 -4.46 0.11"}, "run_times": ["a search for a fragment's poses with the learned potential PET-MAD (86 atoms): 748 s on 16 vCPUs (AMD EPYC).", "relaxations with a learned potential, and not DFT (86 atoms): 17 s on one shared H100.", "rev-vdW-DF2 relaxation of a slab, 6 runs (76 to 86 atoms): 85 to 480 s each on 16 vCPUs (AMD EPYC, Intel Xeon).", "rev-vdW-DF2 single point on a slab, with a search for lower electronic states, 3 runs (76 to 86 atoms): 26 to 678 s each on 16 vCPUs (AMD EPYC, Intel Xeon).", "r²SCAN+rVV10 single point on a slab, with a search for lower electronic states, 2 runs (76 to 86 atoms): 201 to 417 s each on 16 vCPUs (AMD EPYC, Intel Xeon).", "optB88-vdW single point on a slab, with a search for lower electronic states, 2 runs (76 to 86 atoms): 106 to 122 s each on 16 vCPUs (AMD EPYC, Intel Xeon).", "RPBE single point on a slab, with a search for lower electronic states, 2 runs (76 to 86 atoms): 73 to 88 s each on 16 vCPUs (AMD EPYC, Intel Xeon).", "rev-vdW-DF2 force constants of an adsorbate by finite differences in the DFT code, 2 runs (86 atoms): 709 to 786 s each on 16 vCPUs (AMD EPYC)."]}